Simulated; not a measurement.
{"title": "Diffusion of Cd through hexagonal MoC, by Mo vacancies", "series": ["Cd in conducting carbides, on a metal's site", "Guests in hexagonal MoC, on the Mo site"], "method": "Plane-wave PAW DFT in our DFT code, in a neutral periodic cell of the ideal crystal, of fixed size, at 0 K, with no zero-point energy or spin–orbit coupling. The learned potential PET-OMat-S 1.0 proposed starting structures, and gives none of the values. r²SCAN relaxed them with quicker settings: a 2×2×2 k-mesh, a smearing of 0.2 eV, coarser grids, larger cores for a host's late metals, and plane waves that fade out around 390 eV. r²SCAN's energies are single points at those structures, on a 6×6×6 mesh (interpolated from a coarser one) with that cutoff at 450 eV and a search for lower electronic and magnetic states, and are extrapolated from a smearing of 0.1 eV to none. PBEsol, RPBE and optB86b-vdW gave single points on the coarse mesh, with spin only where r²SCAN has moments and with those structures stretched to each one's own lattice, and take r²SCAN's correction for the mesh.", "search": "The potential found 28 forms and tried 143 paths between them. r²SCAN then made 22 relaxations, screened the saddles that could matter by single points, and made 15 climbing-image elastic bands, from bent starts. No saddle's vibrations were calculated. The search allows one vacancy, within 5.1 Å of the guest, and at most one host atom on a wrong site, so it leaves out clusters of vacancies. This is diffusion through the perfect lattice, while in a real film grain boundaries are often much faster.", "definitions": "The migration barrier is the highest saddle of the lowest path found on which the guest can travel without end, over the defect's lowest form. The pair has to travel as a whole, so the vacancy must also get round the guest, or leave it and come back. A binding energy is positive where the two attract. The activation energies are the highest saddle over the lone guest on its site, with and without the cost of making the vacancy, and hold at low temperature while few guests are paired. But where a vacancy costs less than the binding energy, most guests on these sites are paired in equilibrium, so the one with equilibrium vacancies counts from the pair, and equals the migration barrier. Clusters aren't allowed for. A guest that prefers another sort of site has to pay that difference too. A removed host atom goes to a reservoir at either of two limits. Each is where the host meets that pure element (body-centred cubic Mo; diamond) or, if that comes first, where the other element's vacancies cost nothing. Each method has its own limits, which are named as in r²SCAN. These are outer bounds, which ignore antisites, the host's other compounds and any that the guest would form. A relaxation volume is by how much the defect would swell the crystal at a fixed shape (which the bulk modulus also assumes), and directions are on the conventional cell's three axes.", "known_errors": "Against measurements, the main method's activation energies with equilibrium vacancies, taken at a pure element's chemical potential or midway between the two and not at these records' narrower limits, were 51% off on average (2.25 eV, and at worst 101% too high, for Mo in MoSi₂) for 10 cases in TiC, ZrC, NbC, NiAl, MoSi₂, TiSi₂, CoSi₂ and TiN, and 9 were too high. That misses our mark for the values. The other functionals erred alike. The cell's size and the search's limits explain a part. The rest, which wasn't tested, is probably that real samples are off stoichiometry, and diffuse by clusters of defects or along boundaries. So diffusion in a real film may be many decades faster. The barrier wasn't checked apart from the other terms. In tests, a final mesh 1.6 times as dense moved 9 barriers by 0.01 eV on average (0.4% of their size, and 0.03 eV at most), and 21 vacancies' formation energies by 0.03 eV on average (1.4% of their size, and 0.13 eV at most). Cells of twice the size moved 14 barriers by 0.09 eV on average (3.0% of their size, and 0.39 eV at most), and 12 vacancies' formation energies by 0.07 eV on average (2.3% of their size, and 0.29 eV at most). VASP in our DFT code's place moved 7 barriers by 0.01 eV on average (0.3% of their size, and 0.02 eV at most), and 4 vacancies' formation energies by 0.01 eV on average (0.3% of their size, and 0.02 eV at most). The search can miss a lower path or form. Of 53 routes that a test searched again, twice as hard and with other potentials, 4 ended with a saddle or a resting form over 0.1 eV lower, and 2 with one that much higher, by up to 23% of the barrier. Binding energies are less sure in proportion. The denser mesh moved 7 of them by 0.03 eV on average (9% of their size, and 0.06 eV at most), and the larger cells moved 10 by 0.04 eV (10%, and 0.14 eV at most).", "host": {"name": "hexagonal MoC", "structure": "WC type", "space_group": "P-6m2 (187)", "r²SCAN lattice constants, Å": [2.912, 2.912, 2.817], "r²SCAN bulk modulus, GPa": 365, "supercell": "128 sites, at least 11.27 Å from their images", "formation energy, eV per atom": {"r²SCAN": -0.21, "PBEsol": -0.23, "RPBE": -0.18, "optB86b-vdW": -0.23}, "r²SCAN mean Bader charges, e": {"Mo": 1.34, "C": -1.34}, "r²SCAN chemical potentials, in eV from the pure elements'": {"Mo-rich": {"Mo": 0.0, "C": -0.43}, "C-rich": {"Mo": -0.43, "C": 0.0}}}, "values": {"migration barrier, eV": {"r²SCAN": 3.71, "PBEsol": 3.78, "RPBE": 3.67, "optB86b-vdW": 3.69}, "vacancy's formation energy, eV": {"against pure Mo": {"r²SCAN": 5.99, "PBEsol": 6.28, "RPBE": 5.59, "optB86b-vdW": 6.09}, "Mo-rich": {"r²SCAN": 5.99, "PBEsol": 6.28, "RPBE": 5.59, "optB86b-vdW": 6.09}, "C-rich": {"r²SCAN": 5.56, "PBEsol": 5.83, "RPBE": 5.22, "optB86b-vdW": 5.64}}, "activation energy with equilibrium vacancies, eV": {"Mo-rich": {"r²SCAN": 8.74, "PBEsol": 9.13, "RPBE": 8.27, "optB86b-vdW": 8.86}, "C-rich": {"r²SCAN": 8.31, "PBEsol": 8.67, "RPBE": 7.91, "optB86b-vdW": 8.41}}, "binding energy of the lowest pair, eV": {"r²SCAN": 0.96, "PBEsol": 0.94, "RPBE": 0.98, "optB86b-vdW": 0.92}, "activation energy at a fixed concentration of vacancies, eV": {"r²SCAN": 2.75, "PBEsol": 2.85, "RPBE": 2.69, "optB86b-vdW": 2.77}, "r²SCAN binding energy of a pair 5.04 Å apart, partly with the quicker settings, eV": 0.1, "the path's highest hop that moves the guest": {"in which": "the guest moves 2.76 Å", "its top over the lowest pair, eV": {"r²SCAN": 2.04, "PBEsol": 2.2, "RPBE": 2.07, "optB86b-vdW": 2.11}}, "directions": "That barrier is for travel within the (0 0 1) plane or any equivalent. A vacancy that goes further than 5.1 Å from the guest wasn't tried, and might open more directions at that barrier.", "migration barrier in all three dimensions (an upper bound), eV": {"r²SCAN": 3.82, "PBEsol": 3.95, "RPBE": 3.67, "optB86b-vdW": 3.84}, "agreement": "r²SCAN, PBEsol, RPBE and optB86b-vdW put the migration barrier from 3.67 to 3.78 eV, a spread of 3% of r²SCAN's value."}, "rates": {"about": "Each is log₁₀ of a rate in s⁻¹, as ν exp(−E/kT) with that functional's energy. ν is 4.4 THz, the frequency in a sine-shaped well of the limiting hop's r²SCAN height, length and mass. That leaves out the entropy and the number of equivalent hops, which can add two or more decades, and an error of 0.1 eV is 0.75 decades at 400 °C.", "one pair's passages over the highest saddle": {"100 °C": {"r²SCAN": -37.4, "PBEsol": -38.4, "RPBE": -36.9, "optB86b-vdW": -37.1}, "400 °C": {"r²SCAN": -15.1, "PBEsol": -15.7, "RPBE": -14.8, "optB86b-vdW": -15.0}, "800 °C": {"r²SCAN": -4.8, "PBEsol": -5.1, "RPBE": -4.6, "optB86b-vdW": -4.7}}}, "the lowest form, in r²SCAN": {"form": "The guest is on a site of Mo, 0.29 Å from its centre. Empty site: Mo (2.5 Å from the guest).", "guest's nearest atoms' distances, Å": {"C": [2.29, 2.29, 2.29, 2.54, 2.54, 2.54], "Mo": [2.95, 2.95, 2.95, 2.95, 2.95, 2.95]}, "guest's Bader charge, e": 0.71, "guest's Bader volume, Å³": 14.2, "guest's moment, μB": 0.0, "relaxation volume, Å³": 3.7, "atoms around the guest (x y z from it, Å)": "C -1.74 -1.00 -1.10; C 1.74 -1.00 -1.10; C 0.00 2.01 -1.10; C 0.00 1.81 1.78; C 1.57 -0.90 1.78; C -1.57 -0.90 1.78; Mo -1.47 -2.54 0.30; Mo 1.47 -2.54 0.30; Mo -1.46 2.55 0.30; Mo 1.46 2.55 0.30; Mo 2.94 -0.01 0.30; Mo -2.94 -0.01 0.30; Mo 0.00 0.00 3.07"}, "the highest saddle, in r²SCAN": {"on a hop in which": "an atom of Mo moves 2.91 Å", "that atom's nearest atoms' distances, Å": {"C": [1.93, 2.02, 2.23, 2.44]}, "guest's nearest atoms' distances, Å": {"C": [2.19, 2.21, 2.38, 2.39, 2.44, 2.52], "Mo": [2.55, 2.71, 2.75, 2.78, 2.84]}, "guest's Bader charge, e": 0.62, "guest's Bader volume, Å³": 12.2, "guest's moment, μB": 0.0, "relaxation volume, Å³": 3.7, "atoms around the guest (x y z from it, Å)": "C 0.05 1.62 -1.47; C 0.05 1.59 1.53; C -1.48 -1.14 -1.48; C -1.41 -1.24 1.48; C 1.57 -1.17 -1.46; C 1.58 -1.25 1.52; Mo 0.34 -2.52 0.17; Mo -1.43 2.30 0.03; Mo 1.52 2.29 0.03; Mo 0.05 -0.29 -2.77; Mo 0.06 -0.31 2.82; Mo -2.83 -0.35 0.02; Mo 2.92 -0.35 0.03; C -2.87 1.38 -1.37; C -2.86 1.36 1.43"}, "path": {"about": "Energies here are r²SCAN's with the quicker settings, over form A, which is the lowest with the final ones. These hops can be repeated without end, and each round advances the guest by 2.52 Å along [2 1 0] on average.", "forms": {"A": {"energy, eV": 0.0, "form": "The guest is on a site of Mo, 0.29 Å from its centre. Empty site: Mo (2.5 Å from the guest)."}, "B": {"energy, eV": 0.12, "form": "The guest is on a site of Mo, 0.18 Å from its centre. Empty or shared sites: C (2.1 Å from the guest), C (2.1 Å from the guest), Mo (2.7 Å from the guest). An atom of C (3.0 Å from the guest) lies off the sites, 1.5 Å from an atom of C. An atom of C (3.5 Å from the guest) lies off the sites, 1.52 Å from an atom of C."}, "C": {"energy, eV": 0.87, "form": "The guest is on a site of Mo, 0.17 Å from its centre. Empty or shared sites: C (2.0 Å from the guest), Mo (2.8 Å from the guest). An atom of C (3.3 Å from the guest) lies off the sites, 1.44 Å from an atom of C."}, "D": {"energy, eV": 0.46, "form": "The guest is on a site of Mo, 0.08 Å from its centre. Empty site: Mo (2.8 Å from the guest)."}}, "hops": [{"from": "B", "to": "C", "in which": "an atom of C moves 1.87 Å and an atom of C moves 1.79 Å", "top, eV": 2.47}, {"from": "C", "to": "D", "in which": "an atom of C moves 1.53 Å", "top, eV": 1.52}, {"from": "D", "to": "D", "in which": "an atom of Mo moves 2.81 Å", "top, eV": 3.11}, {"from": "D", "to": "D", "in which": "the guest moves 2.76 Å", "top, eV": 2.02}, {"from": "D", "to": "D", "in which": "an atom of Mo moves 2.91 Å", "top, eV": 3.73}, {"from": "D", "to": "C", "in which": "an atom of C moves 1.53 Å", "top, eV": 1.52}, {"from": "C", "to": "B", "in which": "an atom of C moves 1.87 Å and an atom of C moves 1.79 Å", "top, eV": 2.47}]}, "run_times": ["r²SCAN relaxation of the perfect supercell, in our DFT code (128 atoms): 54 s on 16 vCPUs (AMD EPYC).", "r²SCAN single points at the full cutoff, on the fine mesh with a search for lower electronic states, and on the coarse mesh, in our DFT code, 2 runs (127 to 128 atoms): 450 to 935 s each on 16 vCPUs (AMD EPYC, Intel Xeon).", "single points in PBEsol, RPBE, optB86b-vdW, in our DFT code, 2 runs (127 to 128 atoms): 96 to 112 s each on 8 vCPUs (AMD EPYC).", "relaxations of a reference crystal or molecule in each functional, in our DFT code, 8 runs (1 to 8 atoms): 5 to 22 s each on 8 vCPUs (AMD EPYC, Intel Xeon 6975P-C, Intel Xeon Platinum 8488C).", "a search for forms and paths with the learned potential PET-OMat-S 1.0, which only proposes structures (127 atoms): 1,889 s on 8 vCPUs (AMD EPYC).", "a stretch of the search for the lowest path, which is many r²SCAN relaxations and elastic bands, in our DFT code (127 atoms): 396 s on one H100.", "r²SCAN single points at the full cutoff, on the fine mesh with a search for lower electronic states, and on the coarse mesh, in our DFT code, 7 runs (127 to 128 atoms): 30 to 52 s each on one H100.", "single points in PBEsol, RPBE, optB86b-vdW, in our DFT code, 2 runs (127 to 128 atoms): 10 to 38 s each on one H100.", "a search for single sites' forms with the learned potential PET-OMat-S 1.0, which only proposes structures, 2 runs (127 to 128 atoms): 49 to 419 s each on 4 vCPUs (AMD EPYC, Intel Xeon).", "r²SCAN relaxations of one site, in our DFT code, 2 runs (127 to 128 atoms): 96 to 503 s each on 8 vCPUs (AMD EPYC, AMD EPYC 9755)."]}